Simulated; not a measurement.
{"material": "amorphous SiZrO₄ on Si", "family": "amorphous insulators on silicon, germanium and other cubic channels", "design": {"channel": "Si", "host": "Si", "guest": "Zr", "share": 0.5, "nitrogen": 0}, "what": "one periodic stack of amorphous SiZrO₄ and Si(001), with two interfaces", "formula": "Zr20O96Si108", "method": "A stack is periodic, with two abrupt interfaces on Si(001), and has no native oxide, interlayer, hydrogen or fixed charge. The insulator has just enough extra anions to take the electrons of the faces' cut bonds. The insulator was melted and quenched between the faces by the learned potential PET-MAD, with every mass set to 25 u, under restraints that keep the channel whole, its back bonds free of anions, the anions apart and the film unpolarised. Then r²SCAN relaxed it for up to about eight steps at one k-point, with the channel's inner planes held, and lined up the two sides by the potentials at their atoms. The insulator's edges are medians over 6 cells of the glass alone, which PET-MAD quenched and r²SCAN relaxed. They are from PBE0 with 1/ε∞ of exact exchange, in one snapshot of PET-MAD's zero-point and 300 K vibrations. The channel's edges are HSE06's at r²SCAN's lattice, with the valence edge raised as spin–orbit coupling raises r²SCAN's. The code is our DFT code, but for the channel's lattice and spin–orbit shift and the glass's ε∞, which are VASP's.", "check_against_measurements": {"summary": "This method failed its check, against internal photoemission from one group on 12 channels and photoemission from seven groups on silicon. Between channels, a change in the insulator's conduction edge over the channel's valence edge was 0.68 eV off (root mean square), where 0.5 was allowed and predicting no change gives 0.70. A change of insulator was 0.69 eV off for electrons, against 0.64, and 0.87 for holes, against 0.92. Without silica, both were about twice as far off as predicting no change. Against internal photoemission, the conduction edges of insulators other than silica lay 0.5 eV too low on silicon, on average, and 0.5 eV too high on germanium. Barriers for holes were 0.7 eV too high on average, and Al₂O₃'s and HfO₂'s on silicon 0.9 to 2.3 eV too high. Nine of the alloy channels weren't compared, SiGe among them. The channel's gap, which the barrier for electrons subtracts, is unchecked, as are the density, the permittivity and the bonds.", "properties": {}}, "caveats": ["The potential feels no long-range field, and it sets where the ions near the interface end up, and so the interface's dipole. Melting eight pairs again in r²SCAN moved their mean barriers by up to 0.7 eV, and the standard errors leave that out.", "A stack has a gap if r²SCAN gives it over 0.3 eV at its one k-point. The others are averaged in, and the mean is unsound if they are the majority.", "By our own rule, a cell is partly crystallised if its cations' strongest Bragg peak is over half a perfect crystal's. Glassy ones have 0.15 to 0.4 of it, and some lie between.", "The hybrid's gaps of these glasses can miss those of real films by about 2 eV either way. Silica's is 9.9 eV against a measured 8.9 (Afanas'ev and Stesmans, 2000)."], "against_photoemission": "This very pair wasn't compared. In the check's Si₀.₆Hf₀.₄O₂ on Si, the insulator's conduction edge over the channel's valence edge is 0.28 eV above one group's measured value, and the barrier for holes is 1.22 eV above one group's measured value. In the check's SiO₂ on Si, the insulator's conduction edge over the channel's valence edge is 0.11 eV below the median of 3 series of measurements (whose values span 0.2 eV), and the barrier for holes is 1.13 eV above the median of 5 series of measurements (whose values span 0.5 eV). In the check's ZrO₂ on Si, the insulator's conduction edge over the channel's valence edge is 0.57 eV below the median of 3 series of measurements (whose values span 1.0 eV), and the barrier for holes is 0.30 eV above the median of 3 series of measurements (whose values span 0.6 eV). This design may miss by another amount.", "this_stack": {"electron_barrier_ev": 1.676, "hole_barrier_ev": 4.516, "r2scan_gap_at_one_k_point_ev": 1.253}, "mean_of_all_stacks": {"electron_barrier_ev": 1.685, "hole_barrier_ev": 4.507, "percent_with_a_gap": 90.0}, "partly_crystallised": false, "strongest_bragg_peak_of_the_cations": 0.183, "mean_atom_of_the_channel_faces": {"bonds_to_insulator_anions": 2.0, "bonds_to_insulator_cations": 0.0, "bonds_along_the_face": 0.0, "share_with_under_four_bonds": 0.0}, "largest_force_left_ev_angstrom": 0.099, "quench_ps": 13.8, "structure_from_learned_potential": {"lattice_angstrom": [[10.88, 0.0, 0.0], [0.0, 10.88, 0.0], [0.0, 0.0, 31.638]], "sites_fractional": [["Si", 0.0539, 0.0175, 0.4353], ["Si", 0.249, 0.2354, 0.4276], ["Si", 0.9764, 0.4664, 0.4326], ["Si", 0.2787, 0.7795, 0.4297], ["Si", 0.4749, 0.9973, 0.4288], ["Si", 0.7596, 0.268, 0.4274], ["Si", 0.5378, 0.5254, 0.4319], ["Si", 0.7331, 0.7421, 0.424], ["Si", 0.1269, 0.3738, 0.3889], ["Si", 0.3747, 0.1271, 0.3815], ["Si", 0.1358, 0.8787, 0.3854], ["Si", 0.3791, 0.6227, 0.3915], ["Si", 0.629, 0.3818, 0.3839], ["Si", 0.8826, 0.1163, 0.3939], ["Si", 0.621, 0.8856, 0.3861], ["Si", 0.8825, 0.6245, 0.389], ["Si", 0.9995, 0.2466, 0.3463], ["Si", 0.2518, 0.0013, 0.3408], ["Si", 0.0034, 0.7515, 0.3453], ["Si", 0.2511, 0.5019, 0.3464], ["Si", 0.5032, 0.2545, 0.3428], ["Si", 0.7556, 0.0034, 0.3456], ["Si", 0.498, 0.751, 0.345], ["Si", 0.7565, 0.5058, 0.343], ["Si", 0.125, 0.125, 0.3009], ["Si", 0.375, 0.375, 0.3009], ["Si", 0.125, 0.625, 0.3009], ["Si", 0.375, 0.875, 0.3009], ["Si", 0.625, 0.125, 0.3009], ["Si", 0.875, 0.375, 0.3009], ["Si", 0.625, 0.625, 0.3009], ["Si", 0.875, 0.875, 0.3009], ["Si", 0.0, 0.0, 0.2579], ["Si", 0.25, 0.25, 0.2579], ["Si", 0.0, 0.5, 0.2579], ["Si", 0.25, 0.75, 0.2579], ["Si", 0.5, 0.0, 0.2579], ["Si", 0.75, 0.25, 0.2579], ["Si", 0.5, 0.5, 0.2579], ["Si", 0.75, 0.75, 0.2579], ["Si", 0.125, 0.375, 0.2149], ["Si", 0.375, 0.125, 0.2149], ["Si", 0.125, 0.875, 0.2149], ["Si", 0.375, 0.625, 0.2149], ["Si", 0.625, 0.375, 0.2149], ["Si", 0.875, 0.125, 0.2149], ["Si", 0.625, 0.875, 0.2149], ["Si", 0.875, 0.625, 0.2149], ["Si", 0.0, 0.25, 0.1719], ["Si", 0.25, 0.0, 0.1719], ["Si", 0.0, 0.75, 0.1719], ["Si", 0.25, 0.5, 0.1719], ["Si", 0.5, 0.25, 0.1719], ["Si", 0.75, 0.0, 0.1719], ["Si", 0.5, 0.75, 0.1719], ["Si", 0.75, 0.5, 0.1719], ["Si", 0.125, 0.125, 0.129], ["Si", 0.375, 0.375, 0.129], ["Si", 0.125, 0.625, 0.129], ["Si", 0.375, 0.875, 0.129], ["Si", 0.625, 0.125, 0.129], ["Si", 0.875, 0.375, 0.129], ["Si", 0.625, 0.625, 0.129], ["Si", 0.875, 0.875, 0.129], ["Si", 0.9979, 0.9994, 0.0851], ["Si", 0.2433, 0.2574, 0.0866], ["Si", 0.9962, 0.5045, 0.0846], ["Si", 0.2445, 0.7518, 0.0849], ["Si", 0.4968, 0.0034, 0.0851], ["Si", 0.7483, 0.2516, 0.0844], ["Si", 0.5011, 0.4975, 0.0874], ["Si", 0.7397, 0.76, 0.0862], ["Si", 0.1227, 0.3818, 0.0407], ["Si", 0.3655, 0.1291, 0.0451], ["Si", 0.1151, 0.8709, 0.0397], ["Si", 0.3722, 0.6192, 0.0467], ["Si", 0.6201, 0.3753, 0.0414], ["Si", 0.8731, 0.1259, 0.0417], ["Si", 0.6162, 0.8828, 0.039], ["Si", 0.8618, 0.6323, 0.0451], ["Si", 0.0211, 0.2306, 0.0007], ["Si", 0.2244, 0.022, 0.0024], ["Si", 0.9549, 0.773, 0.9983], ["Si", 0.2717, 0.4866, 0.9985], ["Si", 0.4676, 0.2714, 0.0019], ["Si", 0.7623, 0.993, 0.9961], ["Si", 0.5035, 0.7271, 0.0026], ["Si", 0.7191, 0.5295, 0.0012], ["O", 0.3901, 0.2691, 0.8457], ["Si", 0.4639, 0.1775, 0.5925], ["O", 0.5826, 0.4309, 0.6711], ["O", 0.4412, 0.8192, 0.5684], ["O", 0.116, 0.9244, 0.6502], ["O", 0.6146, 0.9094, 0.5164], ["Si", 0.0768, 0.6845, 0.5824], ["Zr", 0.0009, 0.2733, 0.8949], ["O", 0.5036, 0.6394, 0.827], ["O", 0.6163, 0.6339, 0.9894], ["O", 0.4638, 0.1041, 0.7557], ["O", 0.5755, 0.2615, 0.8017], ["O", 0.8353, 0.4322, 0.5351], ["O", 0.6727, 0.2359, 0.4674], ["Zr", 0.8804, 0.5924, 0.9148], ["O", 0.7372, 0.7223, 0.7713], ["Si", 0.7403, 0.8332, 0.5124], ["O", 0.7557, 0.227, 0.6434], ["O", 0.714, 0.0654, 0.9531], ["O", 0.286, 0.9684, 0.96], ["O", 0.4362, 0.2938, 0.6215], ["Si", 0.8787, 0.0313, 0.8443], ["Zr", 0.1932, 0.0116, 0.5977], ["O", 0.609, 0.3614, 0.5486], ["O", 0.1228, 0.1251, 0.9879], ["O", 0.2195, 0.3074, 0.7677], ["O", 0.6107, 0.8828, 0.6266], ["O", 0.5039, 0.8815, 0.7178], ["O", 0.8455, 0.5004, 0.6933], ["O", 0.4083, 0.7678, 0.6499], ["O", 0.432, 0.1869, 0.542], ["O", 0.8048, 0.13, 0.816], ["O", 0.0386, 0.1567, 0.7669], ["O", 0.9209, 0.1139, 0.8846], ["Si", 0.108, 0.0474, 0.7926], ["O", 0.325, 0.8344, 0.8911], ["Si", 0.2175, 0.5305, 0.6417], ["O", 0.1585, 0.5768, 0.7733], ["O", 0.1316, 0.5488, 0.6825], ["O", 0.5698, 0.6703, 0.7036], ["Zr", 0.7596, 0.2845, 0.5822], ["O", 0.3858, 0.0488, 0.5987], ["Si", 0.1598, 0.8646, 0.5079], ["O", 0.9745, 0.284, 0.9555], ["O", 0.7987, 0.9593, 0.6904], ["O", 0.1475, 0.1334, 0.4447], ["O", 0.7261, 0.6943, 0.5304], ["O", 0.3442, 0.2907, 0.4618], ["Si", 0.4527, 0.0281, 0.712], ["O", 0.7884, 0.8177, 0.4639], ["O", 0.3595, 0.5048, 0.6555], ["O", 0.0567, 0.9377, 0.4796], ["O", 0.386, 0.8804, 0.442], ["O", 0.1584, 0.9434, 0.7608], ["Zr", 0.6754, 0.5384, 0.5552], ["O", 0.4014, 0.3036, 0.7034], ["O", 0.1756, 0.2535, 0.8853], ["Si", 0.2773, 0.1761, 0.8602], ["Si", 0.5123, 0.7815, 0.6105], ["Si", 0.3648, 0.9545, 0.9172], ["O", 0.4157, 0.4678, 0.7741], ["O", 0.783, 0.2294, 0.7274], ["Si", 0.5758, 0.5673, 0.8645], ["O", 0.4173, 0.7537, 0.9624], ["O", 0.8493, 0.9062, 0.5355], ["Zr", 0.6929, 0.5726, 0.6604], ["Zr", 0.0123, 0.5786, 0.7285], ["O", 0.4938, 0.5829, 0.9061], ["Zr", 0.3948, 0.2864, 0.7647], ["Si", 0.073, 0.3016, 0.7716], ["Zr", 0.3422, 0.6118, 0.7932], ["O", 0.0094, 0.3734, 0.7319], ["O", 0.9753, 0.4598, 0.888], ["Si", 0.4474, 0.7502, 0.6986], ["O", 0.6839, 0.9634, 0.7657], ["Zr", 0.6942, 0.8282, 0.7247], ["O", 0.3276, 0.7285, 0.7289], ["Si", 0.0874, 0.3085, 0.5983], ["Zr", 0.6866, 0.1385, 0.7695], ["Zr", 0.8168, 0.7333, 0.8259], ["Zr", 0.3351, 0.6615, 0.9136], ["Zr", 0.0639, 0.5485, 0.8313], ["O", 0.8612, 0.9825, 0.6134], ["O", 0.0272, 0.5696, 0.5564], ["O", 0.7202, 0.6237, 0.8698], ["O", 0.0462, 0.019, 0.5623], ["O", 0.0222, 0.4889, 0.481], ["O", 0.6352, 0.6376, 0.4403], ["O", 0.5911, 0.4181, 0.8611], ["O", 0.5202, 0.4668, 0.4788], ["O", 0.1973, 0.6504, 0.6111], ["O", 0.966, 0.7334, 0.6112], ["O", 0.8616, 0.8849, 0.983], ["Si", 0.5866, 0.1057, 0.9297], ["O", 0.3172, 0.0012, 0.6942], ["O", 0.9341, 0.6077, 0.7887], ["O", 0.5534, 0.0878, 0.6813], ["O", 0.9603, 0.3108, 0.625], ["O", 0.1785, 0.4142, 0.614], ["O", 0.0285, 0.7665, 0.7087], ["O", 0.5979, 0.1792, 0.884], ["O", 0.3695, 0.376, 0.9861], ["O", 0.5118, 0.9773, 0.9255], ["O", 0.7526, 0.4771, 0.6082], ["O", 0.0539, 0.3339, 0.5485], ["Zr", 0.5097, 0.2806, 0.4925], ["O", 0.2218, 0.1083, 0.8187], ["O", 0.5854, 0.6469, 0.6062], ["Si", 0.9828, 0.4539, 0.5292], ["O", 0.2641, 0.9592, 0.5275], ["Zr", 0.1936, 0.866, 0.7075], ["O", 0.5173, 0.205, 0.9592], ["O", 0.2158, 0.759, 0.4763], ["O", 0.975, 0.6923, 0.9552], ["O", 0.1647, 0.1835, 0.607], ["O", 0.3345, 0.075, 0.8895], ["Zr", 0.9269, 0.8472, 0.6574], ["Si", 0.445, 0.3825, 0.6634], ["Si", 0.8997, 0.0156, 0.5645], ["O", 0.609, 0.1364, 0.5903], ["O", 0.7806, 0.4959, 0.9557], ["O", 0.0328, 0.3609, 0.817], ["O", 0.4837, 0.0721, 0.4736], ["O", 0.9654, 0.6841, 0.8636], ["O", 0.246, 0.5964, 0.8509], ["O", 0.1186, 0.7923, 0.5503], ["O", 0.0075, 0.9836, 0.8224], ["Si", 0.543, 0.2814, 0.8514], ["O", 0.237, 0.5585, 0.9549], ["O", 0.8658, 0.3676, 0.4398], ["Zr", 0.8735, 0.3218, 0.6852], ["Zr", 0.4529, 0.9785, 0.5338], ["Zr", 0.6932, 0.0443, 0.6438], ["O", 0.7913, 0.7291, 0.6766], ["O", 0.842, 0.1483, 0.5532], ["O", 0.8063, 0.902, 0.8502]]}, "structure_after_r2scan": {"lattice_angstrom": [[10.88, 0.0, 0.0], [0.0, 10.88, 0.0], [0.0, 0.0, 31.638]], "sites_fractional": [["Si", 0.0565, 0.016, 0.4346], ["Si", 0.2506, 0.2312, 0.4274], ["Si", 0.9801, 0.4562, 0.434], ["Si", 0.2831, 0.7774, 0.4288], ["Si", 0.478, 0.9906, 0.427], ["Si", 0.7598, 0.2633, 0.4266], ["Si", 0.5423, 0.5222, 0.4334], ["Si", 0.7375, 0.7371, 0.4229], ["Si", 0.1291, 0.3703, 0.3891], ["Si", 0.3759, 0.1231, 0.3816], ["Si", 0.139, 0.8775, 0.3853], ["Si", 0.382, 0.6184, 0.3925], ["Si", 0.6288, 0.3783, 0.3843], ["Si", 0.8845, 0.1127, 0.3942], ["Si", 0.6247, 0.8807, 0.3856], ["Si", 0.8881, 0.6194, 0.3902], ["Si", 0.9993, 0.2453, 0.3463], ["Si", 0.2518, 0.0008, 0.3403], ["Si", 0.004, 0.7502, 0.3453], ["Si", 0.2514, 0.5011, 0.3463], ["Si", 0.5024, 0.2533, 0.3426], ["Si", 0.756, 0.003, 0.3452], ["Si", 0.4974, 0.749, 0.3449], ["Si", 0.7569, 0.5046, 0.3435], ["Si", 0.125, 0.125, 0.3009], ["Si", 0.375, 0.375, 0.3009], ["Si", 0.125, 0.625, 0.3009], ["Si", 0.375, 0.875, 0.3009], ["Si", 0.625, 0.125, 0.3009], ["Si", 0.875, 0.375, 0.3009], ["Si", 0.625, 0.625, 0.3009], ["Si", 0.875, 0.875, 0.3009], ["Si", 0.0, 0.0, 0.2579], ["Si", 0.25, 0.25, 0.2579], ["Si", 0.0, 0.5, 0.2579], ["Si", 0.25, 0.75, 0.2579], ["Si", 0.5, 0.0, 0.2579], ["Si", 0.75, 0.25, 0.2579], ["Si", 0.5, 0.5, 0.2579], ["Si", 0.75, 0.75, 0.2579], ["Si", 0.125, 0.375, 0.2149], ["Si", 0.375, 0.125, 0.2149], ["Si", 0.125, 0.875, 0.2149], ["Si", 0.375, 0.625, 0.2149], ["Si", 0.625, 0.375, 0.2149], ["Si", 0.875, 0.125, 0.2149], ["Si", 0.625, 0.875, 0.2149], ["Si", 0.875, 0.625, 0.2149], ["Si", 0.0, 0.25, 0.1719], ["Si", 0.25, 0.0, 0.1719], ["Si", 0.0, 0.75, 0.1719], ["Si", 0.25, 0.5, 0.1719], ["Si", 0.5, 0.25, 0.1719], ["Si", 0.75, 0.0, 0.1719], ["Si", 0.5, 0.75, 0.1719], ["Si", 0.75, 0.5, 0.1719], ["Si", 0.125, 0.125, 0.129], ["Si", 0.375, 0.375, 0.129], ["Si", 0.125, 0.625, 0.129], ["Si", 0.375, 0.875, 0.129], ["Si", 0.625, 0.125, 0.129], ["Si", 0.875, 0.375, 0.129], ["Si", 0.625, 0.625, 0.129], ["Si", 0.875, 0.875, 0.129], ["Si", 0.9987, 0.9985, 0.0852], ["Si", 0.2448, 0.2559, 0.0863], ["Si", 0.9986, 0.5023, 0.0846], ["Si", 0.2461, 0.7503, 0.0851], ["Si", 0.4983, 0.0023, 0.0853], ["Si", 0.7502, 0.2502, 0.0845], ["Si", 0.5025, 0.4962, 0.0873], ["Si", 0.7418, 0.7581, 0.086], ["Si", 0.1242, 0.3801, 0.0397], ["Si", 0.3682, 0.1274, 0.045], ["Si", 0.1169, 0.8692, 0.04], ["Si", 0.3739, 0.6186, 0.0466], ["Si", 0.6231, 0.3735, 0.0412], ["Si", 0.8758, 0.1256, 0.0412], ["Si", 0.6181, 0.8818, 0.039], ["Si", 0.8655, 0.6297, 0.0451], ["Si", 0.0253, 0.2264, 0.9995], ["Si", 0.2275, 0.019, 0.0032], ["Si", 0.9581, 0.7706, 0.999], ["Si", 0.2765, 0.4838, 0.9988], ["Si", 0.4711, 0.2689, 0.002], ["Si", 0.7664, 0.9899, 0.9969], ["Si", 0.5091, 0.7237, 0.0033], ["Si", 0.7236, 0.5275, 0.0017], ["O", 0.3944, 0.2506, 0.8427], ["Si", 0.4653, 0.162, 0.5912], ["O", 0.5854, 0.4163, 0.667], ["O", 0.453, 0.806, 0.5641], ["O", 0.12, 0.9138, 0.6488], ["O", 0.6225, 0.9079, 0.5148], ["Si", 0.0729, 0.6714, 0.5802], ["Zr", 0.0095, 0.2674, 0.8927], ["O", 0.5076, 0.6276, 0.8253], ["O", 0.6215, 0.6317, 0.9893], ["O", 0.4724, 0.0905, 0.7535], ["O", 0.5818, 0.2477, 0.8004], ["O", 0.823, 0.4231, 0.5296], ["O", 0.675, 0.2313, 0.4675], ["Zr", 0.8884, 0.5882, 0.9157], ["O", 0.7425, 0.7026, 0.77], ["Si", 0.7437, 0.8241, 0.511], ["O", 0.7836, 0.2182, 0.6371], ["O", 0.7198, 0.062, 0.9533], ["O", 0.2904, 0.9586, 0.9618], ["O", 0.4313, 0.277, 0.6203], ["Si", 0.8821, 0.0161, 0.8438], ["Zr", 0.1999, 0.9966, 0.5945], ["O", 0.6002, 0.3457, 0.548], ["O", 0.1283, 0.1221, 0.9868], ["O", 0.2258, 0.2864, 0.7695], ["O", 0.6208, 0.8762, 0.6235], ["O", 0.512, 0.8694, 0.7147], ["O", 0.852, 0.4799, 0.6899], ["O", 0.4176, 0.7599, 0.6457], ["O", 0.4373, 0.1684, 0.5403], ["O", 0.804, 0.1134, 0.8161], ["O", 0.0386, 0.1462, 0.77], ["O", 0.939, 0.1028, 0.8808], ["Si", 0.1077, 0.0318, 0.7931], ["O", 0.3309, 0.8301, 0.8914], ["Si", 0.2196, 0.5186, 0.638], ["O", 0.1651, 0.5622, 0.7714], ["O", 0.1326, 0.5295, 0.679], ["O", 0.5744, 0.6566, 0.7], ["Zr", 0.7547, 0.2718, 0.5759], ["O", 0.3948, 0.0286, 0.5964], ["Si", 0.1555, 0.8539, 0.506], ["O", 0.9792, 0.2764, 0.9534], ["O", 0.8024, 0.9411, 0.689], ["O", 0.15, 0.1304, 0.4464], ["O", 0.7206, 0.6848, 0.5276], ["O", 0.344, 0.2894, 0.4624], ["Si", 0.4605, 0.0158, 0.7094], ["O", 0.7944, 0.8124, 0.463], ["O", 0.3615, 0.4934, 0.6524], ["O", 0.0558, 0.9339, 0.479], ["O", 0.3902, 0.8763, 0.4454], ["O", 0.1655, 0.9372, 0.7594], ["Zr", 0.6649, 0.5278, 0.5493], ["O", 0.4035, 0.2963, 0.7022], ["O", 0.1856, 0.2512, 0.8858], ["Si", 0.2805, 0.1643, 0.8611], ["Si", 0.5236, 0.7738, 0.607], ["Si", 0.3705, 0.9476, 0.9191], ["O", 0.4176, 0.4547, 0.774], ["O", 0.7876, 0.1983, 0.7242], ["Si", 0.5804, 0.5567, 0.863], ["O", 0.4265, 0.7493, 0.9617], ["O", 0.8544, 0.885, 0.537], ["Zr", 0.7015, 0.5542, 0.6562], ["Zr", 0.0198, 0.5647, 0.7273], ["O", 0.5011, 0.5763, 0.9051], ["Zr", 0.4021, 0.2748, 0.7635], ["Si", 0.079, 0.2898, 0.7743], ["Zr", 0.3474, 0.603, 0.7914], ["O", 0.0108, 0.3648, 0.7365], ["O", 0.986, 0.4568, 0.8885], ["Si", 0.4536, 0.7393, 0.6945], ["O", 0.6909, 0.9428, 0.7649], ["Zr", 0.6998, 0.8074, 0.7233], ["O", 0.333, 0.7195, 0.7248], ["Si", 0.1001, 0.2902, 0.602], ["Zr", 0.6902, 0.1181, 0.7683], ["Zr", 0.8225, 0.7242, 0.8248], ["Zr", 0.3437, 0.6579, 0.9143], ["Zr", 0.0705, 0.5432, 0.8316], ["O", 0.8682, 0.9709, 0.6132], ["O", 0.0187, 0.5537, 0.5569], ["O", 0.7252, 0.6115, 0.8672], ["O", 0.0478, 0.0095, 0.5623], ["O", 0.0292, 0.457, 0.4837], ["O", 0.6381, 0.6361, 0.4406], ["O", 0.5902, 0.4068, 0.8595], ["O", 0.5319, 0.4659, 0.4818], ["O", 0.1952, 0.641, 0.6087], ["O", 0.9645, 0.7215, 0.6097], ["O", 0.864, 0.8811, 0.9831], ["Si", 0.591, 0.1007, 0.9305], ["O", 0.3247, 0.9899, 0.692], ["O", 0.9442, 0.6016, 0.7879], ["O", 0.5606, 0.0784, 0.6792], ["O", 0.0208, 0.2735, 0.6444], ["O", 0.1877, 0.4077, 0.6063], ["O", 0.0369, 0.7538, 0.7076], ["O", 0.6016, 0.1699, 0.8838], ["O", 0.3742, 0.3739, 0.9856], ["O", 0.5172, 0.9714, 0.9273], ["O", 0.7524, 0.4626, 0.6027], ["O", 0.0128, 0.316, 0.5599], ["Zr", 0.5098, 0.272, 0.4911], ["O", 0.2153, 0.0873, 0.8232], ["O", 0.5934, 0.6373, 0.6038], ["Si", 0.9726, 0.4369, 0.5308], ["O", 0.2613, 0.9427, 0.5281], ["Zr", 0.1982, 0.8579, 0.7057], ["O", 0.5226, 0.202, 0.9594], ["O", 0.2144, 0.7512, 0.4744], ["O", 0.9814, 0.6917, 0.9552], ["O", 0.1902, 0.1727, 0.5982], ["O", 0.3403, 0.0705, 0.8925], ["Zr", 0.932, 0.8335, 0.6565], ["Si", 0.4461, 0.3703, 0.6607], ["Si", 0.9013, 0.0008, 0.5635], ["O", 0.6127, 0.1323, 0.592], ["O", 0.7864, 0.4943, 0.9559], ["O", 0.0417, 0.3515, 0.8196], ["O", 0.4885, 0.0689, 0.4714], ["O", 0.9695, 0.6777, 0.8628], ["O", 0.2509, 0.5928, 0.8484], ["O", 0.1092, 0.7768, 0.5467], ["O", 0.0018, 0.958, 0.8181], ["Si", 0.5467, 0.2682, 0.8499], ["O", 0.2431, 0.5556, 0.9548], ["O", 0.8626, 0.3657, 0.4395], ["Zr", 0.8864, 0.3006, 0.6861], ["Zr", 0.4539, 0.9652, 0.529], ["Zr", 0.7042, 0.0374, 0.6428], ["O", 0.7989, 0.7106, 0.6757], ["O", 0.8351, 0.1274, 0.5502], ["O", 0.806, 0.89, 0.8523]]}, "definitions": "The barrier for holes is the channel's valence edge less the insulator's, and that for electrons is the insulator's conduction edge less the channel's. By our own rule, the glass's valence edge passes over one filled level for every 20 anions, which in oxides usually puts it 0.2 to 0.7 eV under the highest, and with nitrogen can put it further. Its conduction edge passes over up to as many empty levels that are spread over fewer than ten atoms.", "run_times": ["r²SCAN and HSE06 on the channel's crystal in our DFT code (8 atoms): 26 s on 16 vCPUs (Intel Xeon).", "melt, quench and vibrations of the glass with PET-MAD, 6 runs (108 atoms): 3,154 to 3,234 s each on 4 vCPUs (AMD EPYC).", "r²SCAN relaxation of the glass in our DFT code, 6 runs (108 atoms): 109 to 678 s each on 16 vCPUs (AMD EPYC, Intel Xeon).", "levels of the glass in our DFT code, once with HSE06 and twice with dielectric-dependent PBE0, 6 runs (108 atoms): 219 to 726 s each on 16 vCPUs (AMD EPYC, Intel Xeon).", "melt and quench of the insulator on the channel with PET-MAD, 10 runs (224 atoms): 966 to 2,004 s each on 16 vCPUs (AMD EPYC, Intel Xeon).", "r²SCAN relaxation of the stack in our DFT code, 10 runs (224 atoms): 88 to 419 s each on 16 vCPUs (AMD EPYC, Intel Xeon)."]}